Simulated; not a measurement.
{"formula": "AuSnBi2", "space_group": "P4/nmm", "property": "orbital make-up of the electronic states", "method": {"name": "r²SCAN+rVV10, with Löwdin's projections of the states", "program": "our DFT code", "known_error": "In our tests on 61 crystals, our DFT code and VASP agreed within 0.05 eV on a centre and 1 point on a share nine times in ten, but another choice of orbitals often changes a share by 10 to 60% of itself, and typically moves a centre by 0.1 eV, or by 0.3 for an early metal's d and 0.7 for a metal's p."}, "notes": ["Our DFT code projects the states on free atoms' orbitals, made orthogonal by Löwdin's method, and our own script averages over energy, so counts and shares are approximate.", "A shell's centre is the mean energy of the middle 80% of its filled states, over all its element's atoms, and its marks are the means around their 10% and 90% points. Its count includes its share of the bonds, so a formally empty shell has one too.", "Energies are from the Fermi level, and states are counted down to −12 eV, or −17 for Sn 5s, Sn 5p, Bi 6s and Bi 6p. A shell may have gaps between its marks, so its centre is a mean and needn't be a level. Weight in a distant band can pull a mark far out, and the centre too.", "Densities of states are of both spins, and are converged to about 5%, except beside narrow peaks and in dips. Those at the Fermi level are averaged over about 0.1 eV, so beside a steep edge they take in its tail.", "The rest of the states lies in shells that aren't named, such as most elements' outer s, or in no orbital, as between the atoms. Most metals' empty p shells aren't projected on, so their neighbours' counts and shares take in part of that weight.", "These states are calculated without spin–orbit coupling, which would split Au 5d, Bi 6p and Sn 5p."], "structure": {"origin_choice": 2, "cell": {"a": 3.983, "c": 14.395}, "sites": [["Au", "2c", 0.25, 0.25, 0.1089], ["Sn", "2c", 0.25, 0.25, 0.916], ["Bi", "2c", 0.25, 0.25, 0.3056], ["Bi", "2c", 0.25, 0.25, 0.5951]], "relaxed_in": "r²SCAN+rVV10", "starting_structure": "a calculated one from the Alexandria database"}, "values": {"filled_shells": {"Au 5d": {"electrons_per_atom": 9.6, "centre_eV": -5.09, "lower_mark_eV": -6.1, "upper_mark_eV": -3.9}, "Sn 5s": {"electrons_per_atom": 1.7, "centre_eV": -6.94, "lower_mark_eV": -9.6, "upper_mark_eV": -1.8}, "Sn 5p": {"electrons_per_atom": 2.5, "centre_eV": -3.33, "lower_mark_eV": -7.0, "upper_mark_eV": -0.5}, "Bi 6s": {"electrons_per_atom": 1.9, "centre_eV": -10.86, "lower_mark_eV": -12.9, "upper_mark_eV": -6.2}, "Bi 6p": {"electrons_per_atom": 3.1, "centre_eV": -2.67, "lower_mark_eV": -7.3, "upper_mark_eV": -0.5}}, "states_at_the_fermi_level_per_eV_per_atom": 0.45, "mean_states_per_eV_per_atom_in_ranges_from_the_fermi_level": {"−1.5 to 0 eV": 0.52, "−0.3 to 0 eV": 0.48, "0 to 0.3 eV": 0.45, "0 to 1.5 eV": 0.43}, "shares_at_the_fermi_level_percent": {"Bi 6p": 54, "Sn 5p": 29, "Au 5d": 5, "Sn 5s": 4, "Bi 6s": 2, "the rest": 6}, "states_at_the_fermi_level_per_eV_per_atom_of_its_element": {"Au 5d": 0.09, "Sn 5s": 0.074, "Sn 5p": 0.51, "Bi 6s": 0.021, "Bi 6p": 0.48}}, "ground_state": {"method": "r²SCAN+rVV10", "program": "our DFT code", "energy_above_hull_meV_per_atom": 104, "magnetic_order": "none"}, "notes_on_the_results": {"notes": ["Within 1.5 eV of the Fermi level the density of states, per eV and atom and averaged over about 0.1 eV, is highest (0.60) at −1.45 eV. Within 1.5 eV of the Fermi level it is lowest (0.34) at +0.95 eV.", "The remaining notes are on the crystal's structure and ground state.", "The crystal's relaxation began in space group Pmmn with 8 atoms in the primitive cell, and ended within 0.03 Å of the higher symmetry of space group P4/nmm."]}, "run_times": {"this_property": ["Our DFT code, r²SCAN+rVV10 single point with density of states (8 atoms, 243 k-points, 1,445-point k-mesh for the density of states): 20 s on 16 vCPUs (AMD EPYC)."]}}